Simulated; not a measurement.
{"formula": "PbZr(BO3)2", "space_group": "R-3c", "property": "relaxed structure and formation energy", "method": {"name": "r²SCAN", "program": "dft", "known_error": "On oxides and halides in our tests, it missed measured formation enthalpies by 0.07 eV per atom and volumes by 1% on average. Its competing phases and elements may have used any of our builds. Put on one zero, their energies agreed within 0.13 meV per atom in nine of ten, but about one magnetic run in fifty ended in another state."}, "notes": ["A learned potential took the relaxation's first steps, and DFT finished it. No distortion of lower symmetry was looked for, except any that an order of spins or orbitals brings, so the crystal may be unstable against one.", "The values with spin–orbit coupling rest on a further run, with no atom moved. All the others leave it out. In our tests on four compounds of Pb, formation energies lay 0.12 eV per atom below measured enthalpies on average without the coupling, and 0.03 below with it.", "The hull is built from a list of measured and predicted phases of these elements, in the same method. Most of those were relaxed by a learned potential and then loosely by DFT, which in a few left the potential's cell as it was.", "In our tests the cohesive energies of 22 transition metals missed by 0.4 eV per atom on average, and a compound carries its elements' errors in proportion.", "Without spin–orbit coupling, which lowers free atoms of Tl, Pb, Bi and Po, the cohesive energy is too high.", "Our list of phases has no other structure of this formula, so none was compared.", "The gap in r²SCAN is typically 20 to 30% too narrow, by our tests.", "With spin–orbit coupling a gap in r²SCAN is usually too narrow, so it needn't be nearer the real one than the gap without."], "values": {"formation_energy_eV_per_atom": -2.699, "energy_above_hull_meV_per_atom": 10, "cohesive_energy_eV_per_atom": 6.49, "band_gap_eV": 4.55, "gap_is_direct": false, "least_direct_gap_eV": 4.67, "density_g_per_cm3": 5.55, "volume_Å3_per_atom": 12.46, "magnetic_order": "none", "formation_energy_with_spin_orbit_eV_per_atom": -2.664, "band_gap_with_spin_orbit_eV": 3.93, "least_direct_gap_with_spin_orbit_eV": 4.11, "dimensions_of_bonding": 3, "is_polar": false, "nearest_neighbours_Å": {"B–O": 1.37, "Zr–O": 2.09, "Pb–O": 2.61}, "neighbours": {"Pb": "6 O at 2.61 Å [PbO₆ trigonal prism]", "Zr": "6 O at 2.09 Å [ZrO₆ octahedron]", "B": "3 O at 1.37 Å", "O": "1 B at 1.37 Å, 1 Zr at 2.09 Å (B–O–Zr 131°) and 1 Pb at 2.61 Å"}, "lowest_mixture_of_other_formulas": [{"formula": "PbB4O7", "space_group": "Pmn2_1", "share_of_atoms": 0.4, "formation_energy_eV_per_atom": -2.424, "structure_is_from": "the Materials Project"}, {"formula": "ZrO2", "space_group": "P2_1/c", "share_of_atoms": 0.3, "formation_energy_eV_per_atom": -3.742, "structure_is_from": "the Materials Project"}, {"formula": "Pb2B2O5", "space_group": "P1", "share_of_atoms": 0.3, "formation_energy_eV_per_atom": -2.056, "structure_is_from": "the Materials Project"}], "energy_above_that_mixture_meV_per_atom": 10}, "structure": {"cell": {"a": 5.066, "c": 33.637}, "sites": [["Pb", "6a", 0, 0, 0.25], ["Zr", "6b", 0, 0, 0], ["B", "12c", 0, 0, 0.1303], ["O", "36f", 0.0375, 0.4296, 0.2965]], "relaxed_in": "r²SCAN", "before_relaxation": {"source": "a calculated one from the Open Quantum Materials Database", "space_group": "R-3c", "cell": {"a": 5.095, "c": 33.279}, "sites": [["Pb", "6a", 0, 0, 0.25], ["Zr", "6b", 0, 0, 0], ["B", "12c", 0, 0, 0.1299], ["O", "36f", 0.0381, 0.4295, 0.296]]}}, "notes_on_the_results": {"notes": ["Through its 6 O, Pb shares corners with 6 Zr and 6 B. Through its 6 O, Zr shares corners with 6 Pb and 6 B. Through its 3 O, B shares corners with 3 Pb and 3 Zr.", "The formation energy is relative to fcc Pb, ω-Zr (lower in r²SCAN than its usual form), α-rhombohedral B and O₂ molecules.", "No moments survive from a start with parallel spins.", "The band gap is indirect, from a point near k = (0.12, 0.12, 0) to the zone-boundary point k = (0, 0.5, 1). The least direct gap lies at a point near k = (0.18, 0.23, 0.09). Here k is in the reciprocal axes of the conventional cell."]}, "run_times": {"relaxation_and_ground_state": ["The learned potential PET-MAD, first guess at the structure, which DFT may not use (20 atoms): 11 s on 4 vCPUs (Intel Xeon).", "r²SCAN single point, 2 runs (20 atoms): 10 s (32 k-points) and 14 s (49 k-points, spin-polarised) on 4 vCPUs (Intel Xeon).", "r²SCAN relaxation (20 atoms, 49 k-points, 7 steps): 17 s on 4 vCPUs (Intel Xeon).", "r²SCAN relaxation (20 atoms, 200 k-points, 2 steps): 11 s on 16 vCPUs (Intel Xeon).", "r²SCAN single point with band energies, 3 runs (20 atoms, 49 k-points): from 12 s (bands at 15 k-points) to 18 s (bands at 31 k-points) on 4 vCPUs (Intel Xeon), summing to 47 s.", "r²SCAN+SOC single point with band energies, 2 runs (20 atoms, 32 k-points): 5 s (with a search for the band edges over many further k-points) and 17 s (bands at 11 k-points) on 16 vCPUs.", "Together these used 15 vCPU-minutes."]}}